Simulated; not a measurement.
{"material": "amorphous Ge₂₈Se₄₆Te₂₆", "family": "infrared chalcogenide glasses", "design": {"base": "Se", "second": "Ge", "second_percent": 28, "third": "Te", "third_percent": 26, "fourth": null, "fourth_percent": 0}, "nominal_atomic_percent": {"Ge": 28.0, "Se": 46.0, "Te": 26.0}, "method": "A learned potential (a NEP) cooled 6 melts of about 100 atoms (starting temperature 1200 K) at 0.7 K/ps, under 0.3 GPa, and another, PET-MAD, annealed them. r²SCAN+rVV10 then relaxed each glass's atoms and volume at 0 K. The melts were cooled under a load, which was chosen to bring six trial glasses near their measured densities. So fast a quench leaves more disorder than a real glass has, and the composition may really crystallise or unmix. The cells were relaxed in r²SCAN+rVV10 at one k-point, without spin, first by VASP and then more tightly by our DFT code, which moved a cell's atoms by up to 0.41 Å. The density, the neighbours, the spectrum and HSE06's levels are our DFT code's, of the cells as it left them. The moduli, the formation energy and any dielectric constant are VASP's, of the cells as VASP had left them. A cell counts as relaxed if no force is over 0.15 eV/Å. A learned potential proposes how the ions follow a strain or a field, and directions in which it slides are pinned. That can leave one cell's modulus a fifth too high. The moduli are Voigt's averages, an upper bound. Neighbours are counted within 0.4 Å of the sum of their covalent radii but not across four-membered rings, and their means are over the atoms. The mean bond length averages each kind of bond's median. The formation energy is from the elements' crystals and molecules, whose runs had their own cutoff and k-meshes, with no correction. The electrons' responses are plain r²SCAN's. The spectrum is our DFT code's, of independent electrons on a 2×2×2 mesh, with the empty bands raised by HSE06's shift. Tauc's line is fitted where α is 100,000 to 400,000 per cm. The index is at 1550 nm, from that spectrum alone. The index leaves out the defects' absorption, below the Tauc gap or under 0.25 eV in r²SCAN. From that cut up to the foot of the range of Tauc's fit, or to 0.2 eV above the cut if that is higher, ε₂ is capped by a curve of Tauc's form, (1 − cut/E)², which is scaled to meet the spectrum there, so that ε₂ falls to zero with no step. That shape is a choice. The index's standard error holds the cut and the cap still. A nearly gapless cell's index can be a fifth from the others'. The gap between a cell's HSE06 levels is left out where its gap at Γ in r²SCAN+rVV10 is under 0.25 eV, as such a cell may have a lower state with spin. In plain r²SCAN the mean gap of the cells whose HSE06 gaps are given is 0.76 eV at Γ, but 0.68 eV on the spectrum's mesh, so a gap at Γ can overstate a cell's band gap.", "check_against_measurements": {"summary": "Against measurements on chalcogenide films and glasses, this method's mean error, and its root-mean-square error in a change, were: density 3% low and 4% (32 cases, and 1 with no value); Young's modulus 14% low and 20% (32 cases); index 7% high and 11% (18 cases); dielectric constant κ 4% high and 24% (8 cases, and 2 with no value); Tauc gap 22% low and 29% (27 cases). Over amorphous materials of all sorts, they were 1% high and 2% for 50 bond lengths, and 1% high and 13% for 53 coordination numbers. Between like materials the Tauc gap did no better than predicting no change. There were too few cases to judge dielectric constant κ. No formation energy or thermal conductivity was compared. The check didn't have the cap on the spectrum, or our DFT code's relaxation, spectra and levels, so the errors with those are untested.", "properties": {"density": {"bar": "met", "least_change_taken_as_resolved": "10%"}, "Young's modulus": {"bar": "missed, with an error in a change of 20%, against a bar of 13% and 44% for predicting no change", "least_change_taken_as_resolved": "22%"}, "refractive index": {"bar": "missed, with an error in a change of 11%, against a bar of 3.5% and 22% for predicting no change", "least_change_taken_as_resolved": "13%"}, "mean bond length": {"bar": "missed, with an error in a change of 2.7% among films, against a bar of 2% and 22% for predicting no change", "least_change_taken_as_resolved": "4%"}, "mean coordination number": {"bar": "missed, with an error in a change of 13% (15% among films), against a bar of 10% and 69% for predicting no change", "least_change_taken_as_resolved": "17%"}}, "failed": {"Tauc gap, between like materials": "an error in a change of 29%, against a bar of 9% and 24% for predicting no change"}}, "density_g_per_cm3": {"mean": 4.681, "standard_error": 0.018, "cells": 6}, "youngs_modulus_gpa": null, "refractive_index": {"mean": 2.918, "standard_error": 0.021, "cells": 6}, "static_dielectric_constant": {"mean": 13.258, "standard_error": 0.705, "cells": 3}, "tauc_gap_ev": {"mean": 1.143, "standard_error": 0.071, "cells": 6}, "mean_coordination": {"mean": 2.597, "standard_error": 0.012, "cells": 6}, "mean_bond_length_angstrom": {"mean": 2.479, "standard_error": 0.003, "cells": 6}, "formation_energy_ev_per_atom": {"mean": -0.108, "standard_error": 0.003, "cells": 6}, "reuss_lower_bound_on_youngs_modulus_gpa": null, "neighbours": {"Ge": {"Ge": {"number": 0.071, "median_distance_angstrom": 2.562}, "Se": {"number": 3.012, "median_distance_angstrom": 2.386}, "Te": {"number": 0.81, "median_distance_angstrom": 2.61}}, "Se": {"Ge": {"number": 1.833, "median_distance_angstrom": 2.386}, "Te": {"number": 0.188, "median_distance_angstrom": 2.575}}, "Te": {"Ge": {"number": 0.872, "median_distance_angstrom": 2.61}, "Se": {"number": 0.333, "median_distance_angstrom": 2.575}, "Te": {"number": 0.987, "median_distance_angstrom": 2.791}}}, "spectrum": {"note": "Near and below the gap it includes the defect states that so fast a quench leaves. There one cell's transition can dominate, and so coarse a mesh can exaggerate it. Points that those lowest transitions dominate are left out.", "photon_energy_ev": [0.1, 1.1, 1.6, 2.1, 2.6, 3.1, 3.6, 4.1], "epsilon_2": [0.0, 0.536, 2.063, 4.682, 6.838, 7.812, 7.51, 7.263]}, "each_cells_hse06_gap_between_levels_at_gamma_ev": [1.152, 1.355, null, 0.952, 1.248, 1.059], "hse06_shift_of_the_spectrum_ev": 0.439, "each_cells_refractive_index": [2.953, 2.898, 2.834, 2.968, 2.956, 2.895], "notes_on_the_results": {"why_null": "Values of youngs_modulus_gpa and reuss_lower_bound_on_youngs_modulus_gpa that aren't known to be sound are left out.", "remarks": ["Cell 3 gave no response to a field. As VASP had left it, its gap in r²SCAN is under 0.25 eV, which is too narrow for a finite field.", "HSE06's highest filled and lowest empty levels at Γ may be a defect's.", "HSE06's shift is how much further apart it puts the six levels on each side of the gap, on average, than r²SCAN does.", "Tauc's line is fitted to the cells' mean r²SCAN spectrum of independent electrons, raised by HSE06's shift, where α is 100,000 to 400,000 cm⁻¹.", "The cells that have a spectrum have a mean density of 4.681 g/cm³.", "The index depends on the place and the shape of its cut. With a linear ramp from 0.2 eV below the cut to 0.2 eV above it, in place of the cap, it would be 2.945."]}, "run_times": ["melt and quench on a learned NEP in LAMMPS, and an anneal on PET-MAD-S 1.6, 6 runs (100 atoms): 914 to 1,133 s each on 4 vCPUs (AMD EPYC).", "r²SCAN+rVV10 relaxation in our DFT code, 6 runs (100 atoms): 98 to 453 s each on 8 vCPUs (AMD EPYC, Intel Xeon).", "r²SCAN optical spectrum and HSE06 levels in our DFT code, 6 runs (100 atoms): 127 to 219 s each on 16 vCPUs (AMD EPYC, Intel Xeon)."]}